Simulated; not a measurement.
{"formula": "Rb2CaBe2S4", "space_group": "C2/m", "property": "band gap", "method": {"name": "HSE06, without phonons or spin–orbit coupling, but for the values that name the coupling", "program": "dft", "known_error": "In our tests on 150 semiconductors to which it gave 1 to 4 eV, HSE06 missed the measured gap by 0.3 eV on average, and was up to about 1 eV too narrow in ionic ones."}, "notes": ["Coordinates of k are in the reciprocal axes of the conventional cell."], "structure": {"cell": {"a": 14.793, "b": 3.814, "c": 7.778, "beta": 110.47}, "sites": [["Rb", "4i", 0.129, 0, 0.5375], ["Ca", "2a", 0, 0, 0], ["Be", "4i", 0.3246, 0, 0.0341], ["S", "4i", 0.2079, 0, 0.1382], ["S", "4i", 0.4625, 0, 0.2215]], "relaxed_in": "r²SCAN", "starting_structure": "a calculated one from the Alexandria database"}, "values": {"band_gap_eV": 3.94, "gap_type": "indirect", "valence_top_at": "zone-boundary point k = (1, 0, −0.5)", "conduction_bottom_at": "zone-boundary point k = (1, 0, 0)", "least_direct_gap_eV": 3.98, "least_direct_gap_at": "zone-boundary point k = (1, 0, 0)", "band_gap_with_spin_orbit_eV": 3.94}, "ground_state": {"method": "r²SCAN", "program": "dft", "energy_above_hull_meV_per_atom": 43, "band_gap_eV": 3.37, "magnetic_order": "none"}, "notes_on_the_results": {"notes": ["Spin–orbit coupling doesn't change the gap in r²SCAN on this structure, and so is taken not to change HSE06's."]}, "run_times": {"this_property": ["HSE06 single point with band energies (9 atoms, 36 k-points, bands at 3 k-points): 5 s on 16 vCPUs (AMD EPYC).", "r²SCAN+SOC single point with band energies (9 atoms, 48 k-points, with a search for the band edges over many further k-points): 14 s on 16 vCPUs (Intel Xeon).", "Together these used 5.1 vCPU-minutes.", "Of these, the runs added for a study of the band edges with spin–orbit coupling (methods run: r²SCAN+SOC) used 3.7 vCPU-minutes.", "A calculation may also rest on runs that weren't added for it."]}}